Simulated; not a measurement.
{"material": "amorphous SiO₂/largely crystalline HfO₂ with an oxide layer of 75% Ga and 25% Sn", "family": "dipole layers between amorphous silica and largely crystalline hafnia", "design": {"dopant": "Ga", "codopant": "Sn", "share": 25}, "added_cations_1e14_per_cm2": {"Ga": 5.44, "Sn": 1.81}, "method": "Learned potentials made this structure. NEP89 quenched the two films, and PET-MAD relaxed them, and then, with every mass set to 25 u, melted the middle of the stack at 5000 K, held it at 3200 K for 4.5 ps, cooled it to 1400 K in 9 ps and then to 100 K, and relaxed it. r²SCAN at 500 eV (PAW, Γ point, dipole correction) then relaxed it for up to 12 steps, towards 0.12 eV/Å. Atoms tagged 0 stayed where the potentials put them, and those tagged 2 moved as one body. The undoped stacks' and crystalline oxides' values were calculated beforehand in the DFT code, with the same PAW files. A threshold shift is the vacuum step of a blank, which is the same stack with a layer of HfO₂, less this stack's.", "check_against_measurements": "This method missed its check: for six elements, differences between mean shifts were 0.32 V off, where 0.25 was allowed and predicting no change gives 0.44. That supports a large change's direction, and not its size. The other quantities are unchecked. No measured shift was compared for Ga. No measured shift was compared for Sn.", "limits": "There is no silicon channel, gate metal or fixed charge, and the layer was put at the interface by hand. The potentials have no explicit long-range electrostatics. PET-MAD's energies favour large dipoles more than r²SCAN's do, so it probably exaggerates differences between layers. The slab's free faces can set its gap. The melt's height is fixed by an assumed volume for each oxide, which the added thickness mostly repeats.", "note": "This is one small glass. Its step scatters from glass to glass by 0.6 to 1.2 V, depending on the layer, so only the mean of many is a prediction. A state's shares are as the DFT code divides it among the atoms, and another division would give other shares.", "zero_of_the_shifts": "The blank only adds HfO₂ to HfO₂, which should shift nothing, yet its vacuum step lies 0.26 ± 0.05 V from that of the stack with no layer, for an unknown cause. So the zero of these shifts is unsure by about that much, and those from the blank were mostly more negative than the measured ones.", "threshold_shift_of_all_cells_V": {"mean": 0.078, "standard_error": 0.067, "cells": 119, "mean_from_the_stack_with_no_layer": 0.344}, "r2SCAN": {"vacuum_step_hafnia_less_silica_eV": -1.665, "slab_gap_eV": 3.006, "highest_filled_state_shares": {"O": 0.96, "Si": 0.0, "Hf": 0.02, "Ga": 0.01, "Sn": 0.01}, "lowest_empty_state_shares": {"O": 0.52, "Si": 0.01, "Hf": 0.05, "Ga": 0.13, "Sn": 0.28}, "threshold_shift_V": 0.326, "largest_force_left_eV_per_angstrom": 0.248, "dopants": {"Ga": {"effective_coordination_number": 4.03, "oxygen_bond_angstrom": 1.868, "share_of_its_oxygens_on_Si": 0.43, "share_of_its_oxygens_on_Hf": 0.52}, "Sn": {"effective_coordination_number": 4.49, "oxygen_bond_angstrom": 2.028, "share_of_its_oxygens_on_Si": 0.22, "share_of_its_oxygens_on_Hf": 0.44}}, "Si_O_Si_bridges": 42, "oxygens_on_one_Si": 12, "O_O_bonds": 0}, "structure_from_the_learned_potentials": {"cell_angstrom": [10.5, 10.5, 29.0], "elements": "O Si O O O O Si O O O Si O O O Si O O Si O Si O Si O O O Si O Si Si O Si Si O O O O Si O O O O O Si O O O O O Si Si Si Si O O O O O O O O Si O O Si Si Si O O Si O Si O Hf O O O Hf Hf Hf O O O Hf Hf O O O Hf Hf O O Hf O O O O Hf O O Hf Hf Hf O O O O O O Hf O Hf O O O O O Hf O Hf Hf O Hf O Hf O O O O O O Hf O Hf O O O O O Hf Hf O O O O O O Ga O Sn O O Ga Ga O O Ga Ga Sn O O O Ga O O O", "tags": "101011110110010110111010100010111101110000100001001010100100000101101100222222211122122112121111122112221122211121212121212121212211221212111211111111111111111111111", "positions_angstrom": [[3.126, 10.285, 11.608], [9.276, 6.598, 8.885], [1.113, 9.844, 10.004], [2.996, 5.014, 5.168], [8.834, 2.501, 12.928], [8.772, 6.428, 10.401], [2.025, 7.241, 12.017], [5.366, 1.263, 13.636], [1.563, 6.036, 6.898], [9.76, 4.74, 12.015], [0.259, 0.349, 10.953], [9.256, 2.443, 7.452], [2.486, 1.594, 8.892], [8.124, 3.541, 15.582], [8.118, 1.306, 7.341], [0.67, 10.437, 12.51], [4.538, 4.21, 12.208], [5.619, 5.34, 8.439], [2.639, 0.419, 14.204], [2.679, 9.442, 10.272], [9.341, 5.892, 16.5], [3.418, 9.474, 7.422], [2.171, 3.258, 13.122], [8.483, 7.932, 8.366], [1.77, 6.554, 17.854], [4.455, 5.193, 5.87], [5.246, 6.572, 5.508], [1.819, 4.564, 6.235], [8.158, 4.739, 16.606], [4.248, 5.209, 7.528], [2.214, 9.994, 12.932], [1.613, 2.729, 9.73], [2.546, 5.782, 12.376], [0.742, 1.878, 10.782], [0.328, 7.123, 8.831], [5.772, 6.594, 12.389], [6.663, 0.448, 13.091], [2.519, 3.782, 10.558], [0.644, 3.569, 8.739], [4.739, 2.2, 7.585], [10.146, 8.079, 6.457], [4.772, 8.794, 6.846], [9.574, 6.34, 11.821], [6.522, 4.073, 7.919], [7.016, 1.912, 6.307], [3.622, 9.763, 9.024], [6.17, 6.789, 7.966], [6.96, 0.99, 11.564], [5.922, 2.996, 6.828], [5.887, 7.631, 6.593], [7.95, 1.34, 10.308], [8.675, 8.676, 6.941], [5.376, 9.965, 16.132], [8.685, 10.321, 6.989], [0.07, 1.861, 15.27], [0.257, 4.085, 6.132], [2.465, 3.141, 6.756], [0.451, 7.149, 11.719], [2.119, 8.528, 7.275], [7.323, 1.287, 8.756], [10.026, 3.853, 7.585], [3.101, 0.407, 6.689], [5.366, 3.873, 5.568], [5.748, 5.155, 11.662], [0.922, 7.451, 7.338], [8.552, 3.645, 11.871], [8.477, 2.877, 10.429], [9.201, 5.213, 7.986], [2.915, 4.216, 12.087], [5.512, 5.306, 10.038], [3.167, 1.871, 7.436], [7.318, 8.254, 6.103], [9.614, 2.39, 22.303], [8.259, 9.394, 23.763], [3.008, 5.889, 23.773], [8.258, 5.889, 23.765], [9.626, 5.888, 22.296], [6.957, 4.137, 23.402], [9.626, 9.391, 22.294], [9.265, 5.781, 20.158], [7.102, 8.459, 17.72], [4.085, 9.312, 20.157], [1.712, 7.639, 23.403], [6.963, 7.64, 23.394], [4.089, 5.84, 20.11], [8.2, 0.654, 21.813], [5.809, 2.392, 23.831], [7.462, 9.528, 15.986], [8.132, 7.866, 19.63], [2.95, 4.132, 21.822], [2.895, 2.464, 15.663], [1.704, 0.642, 23.41], [0.601, 6.925, 14.776], [9.312, 0.782, 18.013], [9.839, 7.706, 18.477], [6.042, 4.079, 18.799], [5.403, 9.456, 18.428], [0.556, 2.39, 23.832], [5.479, 4.137, 22.018], [5.331, 2.233, 18.534], [2.683, 4.3, 19.712], [4.374, 5.89, 22.3], [0.23, 4.137, 22.02], [5.818, 5.895, 23.823], [7.741, 0.582, 14.462], [1.602, 9.143, 19.511], [2.963, 7.642, 21.819], [5.478, 0.644, 22.018], [4.362, 2.391, 22.31], [3.755, 2.409, 20.041], [2.739, 0.388, 19.732], [3.764, 4.386, 18.006], [5.82, 9.388, 23.824], [6.777, 9.429, 19.984], [5.489, 7.641, 22.006], [8.797, 4.156, 18.076], [6.957, 0.642, 23.402], [9.343, 2.442, 20.132], [4.374, 9.391, 22.302], [0.2, 9.567, 17.922], [3.0, 2.393, 23.791], [2.762, 7.5, 19.617], [8.201, 4.131, 21.814], [7.746, 4.15, 19.828], [0.567, 5.893, 23.827], [2.311, 8.377, 13.214], [3.008, 9.393, 23.774], [4.047, 0.55, 18.235], [0.23, 0.644, 22.019], [2.949, 0.653, 21.824], [5.416, 5.896, 18.186], [7.137, 4.414, 12.026], [1.705, 4.137, 23.409], [8.25, 2.392, 23.782], [2.741, 7.868, 10.692], [0.241, 7.64, 22.01], [6.788, 2.258, 20.079], [8.214, 7.642, 21.809], [8.013, 0.642, 19.674], [10.486, 5.737, 18.524], [4.316, 7.67, 18.164], [0.566, 9.387, 23.826], [1.234, 0.967, 18.599], [6.728, 5.503, 16.737], [6.858, 6.244, 19.547], [9.356, 9.553, 20.131], [3.718, 4.024, 16.183], [6.622, 0.694, 18.101], [2.104, 7.183, 15.978], [6.453, 9.363, 13.011], [8.738, 7.03, 13.022], [6.993, 7.645, 13.167], [1.582, 2.107, 14.37], [0.951, 3.8, 18.64], [1.705, 9.012, 16.705], [10.403, 2.248, 18.577], [9.414, 7.378, 15.278], [4.436, 1.088, 15.354], [9.204, 0.287, 10.513], [9.442, 9.101, 16.245], [5.19, 2.659, 16.498], [8.894, 2.158, 14.676], [1.471, 5.916, 20.111], [3.551, 5.796, 15.666], [7.544, 7.838, 14.998]]}, "structure_after_r2SCAN": {"cell_angstrom": [10.5, 10.5, 29.0], "elements": "O Si O O O O Si O O O Si O O O Si O O Si O Si O Si O O O Si O Si Si O Si Si O O O O Si O O O O O Si O O O O O Si Si Si Si O O O O O O O O Si O O Si Si Si O O Si O Si O Hf O O O Hf Hf Hf O O O Hf Hf O O O Hf Hf O O Hf O O O O Hf O O Hf Hf Hf O O O O O O Hf O Hf O O O O O Hf O Hf Hf O Hf O Hf O O O O O O Hf O Hf O O O O O Hf Hf O O O O O O Ga O Sn O O Ga Ga O O Ga Ga Sn O O O Ga O O O", "tags": "101011110110010110111010100010111101110000100001001010100100000101101100222222211122122112121111122112221122211121212121212121212211221212111211111111111111111111111", "positions_angstrom": [[2.977, 10.266, 11.588], [9.276, 6.598, 8.885], [1.052, 9.835, 9.89], [2.996, 5.014, 5.168], [8.968, 2.418, 12.782], [8.724, 6.417, 10.376], [1.974, 7.219, 11.964], [4.985, 1.17, 13.392], [1.563, 6.036, 6.898], [9.683, 4.767, 12.03], [0.168, 0.298, 10.864], [9.256, 2.443, 7.452], [2.486, 1.594, 8.892], [7.748, 3.707, 14.984], [8.118, 1.306, 7.341], [0.488, 10.29, 12.402], [4.458, 4.135, 12.236], [5.619, 5.34, 8.439], [2.319, 0.444, 14.122], [2.61, 9.438, 10.221], [8.954, 5.906, 16.095], [3.418, 9.474, 7.422], [2.03, 3.314, 13.155], [8.483, 7.932, 8.366], [1.418, 6.513, 17.408], [4.455, 5.193, 5.87], [5.246, 6.572, 5.508], [1.819, 4.564, 6.235], [7.729, 4.796, 16.127], [4.248, 5.209, 7.528], [2.025, 9.957, 12.875], [1.579, 2.691, 9.722], [2.509, 5.771, 12.314], [0.69, 1.821, 10.746], [0.328, 7.123, 8.831], [5.621, 6.546, 12.203], [6.399, 0.522, 12.972], [2.474, 3.731, 10.568], [0.644, 3.569, 8.739], [4.739, 2.2, 7.585], [10.146, 8.079, 6.457], [4.772, 8.794, 6.846], [9.532, 6.352, 11.78], [6.522, 4.073, 7.919], [7.016, 1.912, 6.307], [3.622, 9.763, 9.024], [6.17, 6.789, 7.966], [6.827, 1.008, 11.478], [5.922, 2.996, 6.828], [5.887, 7.631, 6.593], [7.899, 1.358, 10.286], [8.675, 8.676, 6.941], [4.995, 9.883, 15.742], [8.685, 10.321, 6.989], [-0.248, 1.993, 15.306], [0.257, 4.085, 6.132], [2.465, 3.141, 6.756], [0.403, 7.152, 11.656], [2.119, 8.528, 7.275], [7.323, 1.287, 8.756], [10.026, 3.853, 7.585], [3.101, 0.407, 6.689], [5.366, 3.873, 5.568], [5.669, 5.04, 11.627], [0.922, 7.451, 7.338], [8.527, 3.625, 11.839], [8.428, 2.897, 10.382], [9.201, 5.213, 7.986], [2.834, 4.188, 12.084], [5.446, 5.186, 10.016], [3.167, 1.871, 7.436], [7.318, 8.254, 6.103], [9.116, 2.435, 21.778], [7.761, 9.439, 23.239], [2.511, 5.935, 23.249], [7.761, 5.935, 23.24], [9.129, 5.934, 21.772], [6.46, 4.182, 22.878], [9.129, 9.436, 21.77], [8.791, 5.813, 19.624], [6.752, 8.564, 17.27], [3.617, 9.391, 19.633], [1.214, 7.685, 22.879], [6.466, 7.686, 22.87], [3.607, 5.891, 19.583], [7.703, 0.699, 21.289], [5.311, 2.437, 23.307], [7.067, 9.406, 15.447], [7.68, 7.908, 19.102], [2.453, 4.178, 21.298], [2.538, 2.447, 15.604], [1.206, 0.687, 22.886], [0.395, 6.76, 14.493], [8.809, 0.779, 17.46], [9.441, 7.751, 17.978], [5.591, 4.161, 18.371], [4.98, 9.51, 17.945], [0.059, 2.435, 23.308], [4.982, 4.183, 21.494], [4.862, 2.341, 18.123], [2.187, 4.354, 19.202], [3.877, 5.936, 21.776], [-0.267, 4.183, 21.496], [5.321, 5.94, 23.298], [7.409, 0.767, 14.321], [1.148, 9.192, 18.998], [2.465, 7.687, 21.294], [4.981, 0.689, 21.494], [3.864, 2.437, 21.785], [3.265, 2.432, 19.56], [2.271, 0.448, 19.183], [3.36, 4.293, 17.569], [5.322, 9.434, 23.3], [6.321, 9.464, 19.515], [4.992, 7.687, 21.482], [8.337, 4.098, 17.545], [6.46, 0.688, 22.877], [8.884, 2.472, 19.577], [3.876, 9.437, 21.778], [-0.243, 9.601, 17.415], [2.502, 2.438, 23.267], [2.299, 7.553, 19.12], [7.704, 4.176, 21.29], [7.312, 4.192, 19.308], [0.07, 5.939, 23.303], [2.24, 8.34, 13.204], [2.51, 9.438, 23.25], [3.574, 0.61, 17.65], [-0.267, 0.69, 21.495], [2.452, 0.699, 21.299], [4.911, 5.92, 17.652], [7.074, 4.34, 12.04], [1.208, 4.182, 22.885], [7.753, 2.437, 23.258], [2.684, 7.868, 10.655], [-0.257, 7.686, 21.486], [6.319, 2.32, 19.619], [7.716, 7.688, 21.285], [7.545, 0.691, 19.161], [10.056, 5.776, 18.032], [3.864, 7.736, 17.644], [0.069, 9.433, 23.301], [0.737, 1.002, 18.095], [6.28, 5.486, 16.277], [6.385, 6.341, 18.986], [8.901, 9.607, 19.608], [3.481, 4.03, 15.728], [6.107, 0.777, 17.682], [1.912, 7.238, 15.599], [6.427, 9.39, 13.132], [8.64, 7.123, 12.901], [6.799, 7.575, 12.994], [1.25, 2.157, 14.328], [0.48, 3.838, 18.14], [1.328, 9.024, 16.264], [9.913, 2.29, 17.94], [9.191, 7.339, 14.863], [4.083, 1.073, 15.166], [9.11, 0.266, 10.463], [9.098, 9.09, 15.662], [4.941, 2.733, 16.036], [8.618, 2.194, 14.533], [0.987, 5.972, 19.645], [3.449, 5.876, 15.459], [7.153, 7.569, 14.788]]}, "run_times": ["melt and quench of 2 cells with the learned potential PET-MAD, 64 runs (165 atoms): 4,170 to 7,216 s each on 4 vCPUs (AMD EPYC).", "r²SCAN relaxation, 128 runs (165 atoms): 129 to 1,462 s each on 16 vCPUs (AMD EPYC, Intel Xeon).", "HSE06 single point, 4 runs (165 atoms): 573 to 1,313 s each on 16 vCPUs (AMD EPYC, Intel Xeon)."]}